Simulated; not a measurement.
{"material": "Pm-3m CuAu₃(100) on Im-3m K(100)", "family": "joints between two conductors", "design": {"substrate": "K", "film": "CuAu3", "fit": 1}, "method": "One abrupt interface between two stoichiometric slabs in vacuum, at 0 K, with the film strained to the substrate. Indices are on the axes of each space group's standard setting. Each crystal was relaxed beforehand in r²SCAN+rVV10 in VASP. The learned potential PET-MAD ranked its faces and endings, and with D3 chose the arrangement, and but for magnetic metals and some other magnets set the film's thinning and inner displacements and each slab's far face, which DFT holds as they are. r²SCAN+rVV10 in our DFT code (PAW, 480 eV, dipole correction) relaxed up to 6 Å on each side of the interface, and the same atoms of each slab alone, for up to three pairs of endings. The values are those of the pair with the highest work of separation less the cost of its two cuts, which is the potential's less what the bare slabs gain in DFT.", "check_against_measurements": {"summary": "The works were compared with published values for 30 pairs. The 6 pairs of solid elements, whose values rest on estimated surface energies, were 0.27 J/m² off (root mean square), but the 24 of a metal on a carbide, nitride or boride, mostly measured as liquid drops and then raised by 28% (the median by which the solid metals' calculated surface energies exceed their liquids' measured surface tensions), were 1.3 J/m² too high on average, and their differences hardly beat predicting none (1.15 against 1.26 J/m²). The work functions of 41 faces, nearly all of elements, were 0.31 eV off, and 0.11 eV too low on average. Works between other compounds, and the distance, are unchecked. About a fifth of the library was added after this comparison: most of its magnets, ordered alloys and semimetals, every crystal of over 24 atoms, and those with Pr, Nd or a noble gas.", "properties": {"work of separation": {"bar": "missed, with an error in a change of 1.18 J/m², against a bar of 0.45 and 1.44 for predicting no change", "least_change_taken_as_resolved": "1.45 J/m²"}, "contact potential": {"bar": "missed, with an error in a change of 0.41 eV, against a bar of 0.30 and 0.82 for predicting no change", "least_change_taken_as_resolved": "0.45 eV"}}}, "warnings": ["Nothing tests how far the two crystals would react in time, or whether this interface could be grown. Other faces, endings or oxygen contents can give very different values."], "caution": "Some of these results are doubtful; see the notes after them.", "substrate": {"formula": "K", "space_group": "Im-3m", "lattice_lengths_A": [5.304, 5.304, 5.304], "face": "(100)", "cells_in_the_ending": 1, "outer_planes_before_relaxing": "K, K at 2.7 Å", "bare_work_function_eV": 2.19}, "film": {"formula": "CuAu3", "space_group": "Pm-3m", "lattice_lengths_A": [3.999, 3.999, 3.999], "face": "(100)", "cells_in_the_ending": 1, "outer_planes_before_relaxing": "CuAu, Au₂ at 2.0 Å", "on_the_relaxed_bare_face": "each element's outermost atom lies at a depth of 0.0 Å for Au and 0.2 Å for Cu", "note": "The lattice lengths are the unstrained crystal's, and the bare levels the strained film's.", "bare_work_function_eV": 4.94}, "fit": "9 cells of CuAu₃(100) on 5 of K(100), with [001] along [02-1], in 140.7 Å² and 133 atoms; the film is strained by −1.1% and −1.1% in the plane and +1.9% along its normal", "values": {"work_of_separation_J_per_m2": 1.54, "shortest_distance_across_A": 3.04, "contact_potential_eV": 2.75}, "standard_errors": {}, "definitions": {"work_of_separation_J_per_m2": "The energy to part the interface into two relaxed slabs, with the film still strained.", "shortest_distance_across_A": "The shortest distance between an atom of the substrate and one of the film.", "contact_potential_eV": "The film's work function less the substrate's, on the bare faces that join."}, "search": ["the learned potential PET-MAD, with D3's dispersion, relaxed 32 placings of 2 pairs of endings, and has a work of separation of 1.54 J/m² for this one", "CuAu₃ ends, before relaxing and in one cell of its face, in CuAu, Au₂ at 2.0 Å"], "other_endings": ["in the same DFT with CuAu₃ ending in Au₂, CuAu at 2.0 Å, which ranks 0.28 J/m² behind: contact potential +2.91 eV and work of separation 1.26 J/m², with a bare work function of 5.10 eV for CuAu₃ and Au–K nearest across (its joined cell's furthest atom, of K, moved 1.36 Å; less sure, for a rearranged joined cell)"], "bonding": "shortest distance across 3.04 Å (Au–K, the film's atom first); contacts within 1.17 times their covalent radii and 0.7 Å of both atoms' shortest: Au–K 23.5 per nm² at 3.04–3.83 Å, Cu–K 12.1 per nm² at 3.05–3.71 Å", "structure": {"cell_A": [[5.304, 10.608, 0.0], [-10.608, 5.304, 0.0], [0.0, 0.0, 35.84]], "symbols": "K K K K K K K K K K K K K K K K K K K K K K K K K Au Au Cu Au Au Au Cu Au Au Au Cu Au Au Au Cu Au Au Au Cu Au Au Au Cu Au Au Au Cu Au Au Au Cu Au Au Au Cu Au Au Au Cu Au Au Au Cu Au Au Au Cu Au Au Au Cu Au Au Au Cu Au Au Au Cu Au Au Au Cu Au Au Au Cu Au Au Au Cu Au Au Au Cu Au Au Au Cu Au Au Au Cu Au Au Au Cu Au Au Au Cu Au Au Au Cu Au Au Au Cu Au Au Au Cu Au Au Au Cu Au", "substrate_atoms": 25, "positions_from_the_learned_potential_A": [[-5.3, 5.3, 6.8], [-2.65, 7.95, 9.45], [-5.3, 5.3, 12.1], [-2.76, 7.79, 15.58], [-6.25, 5.86, 16.24], [-5.3, 10.61, 6.8], [-2.65, 13.25, 9.45], [-5.3, 10.61, 12.1], [-1.91, 12.57, 15.86], [-5.76, 10.24, 16.28], [-5.3, 15.91, 6.8], [-7.96, 7.95, 9.45], [0.0, 0.0, 12.1], [1.16, 3.35, 16.57], [-4.97, 15.38, 16.1], [0.0, 5.3, 6.8], [2.65, 7.95, 9.45], [-0.0, 5.3, 12.1], [2.19, 7.95, 15.03], [-0.32, 6.03, 18.2], [0.0, 10.61, 6.8], [-2.65, 2.65, 9.45], [-0.0, 10.61, 12.1], [-2.94, 2.68, 15.88], [-0.39, 9.76, 17.95], [-6.62, 12.6, 29.04], [-5.73, 9.95, 29.04], [-7.5, 10.84, 27.06], [-4.85, 11.72, 27.02], [-6.62, 12.6, 25.0], [-5.74, 9.95, 25.0], [-7.47, 10.86, 22.92], [-4.89, 11.71, 22.91], [-6.57, 12.6, 20.79], [-5.67, 9.96, 20.72], [-6.75, 12.91, 17.78], [-4.28, 12.79, 17.98], [-10.15, 5.53, 29.04], [-3.97, 13.48, 29.04], [-5.74, 14.37, 27.06], [-8.39, 4.65, 27.02], [-10.16, 5.53, 25.0], [-3.97, 13.49, 25.0], [-5.74, 14.34, 22.92], [-8.4, 4.6, 23.0], [-10.21, 5.56, 21.04], [-3.95, 13.49, 20.9], [-5.63, 14.71, 19.08], [-8.11, 4.53, 18.67], [-8.39, 9.07, 29.04], [-7.5, 6.41, 29.04], [-9.27, 7.3, 27.06], [-6.62, 8.18, 27.02], [-8.39, 9.07, 25.0], [-7.51, 6.41, 25.0], [-9.27, 7.32, 22.97], [-6.63, 8.27, 22.97], [-8.39, 9.07, 20.84], [-7.52, 6.41, 21.09], [-9.14, 6.89, 19.1], [-6.89, 8.13, 18.61], [-3.08, 10.83, 29.04], [-2.2, 8.18, 29.04], [-3.97, 9.07, 27.06], [-1.31, 9.95, 27.02], [-3.08, 10.83, 25.0], [-2.2, 8.18, 25.0], [-3.96, 9.13, 22.93], [-1.32, 9.91, 22.94], [-3.0, 10.86, 20.97], [-2.27, 8.17, 20.34], [-4.33, 7.96, 18.63], [-3.35, 10.25, 18.29], [-6.62, 3.76, 29.04], [-0.43, 11.72, 29.04], [-2.2, 12.6, 27.06], [-4.85, 2.88, 27.02], [-6.62, 3.76, 25.0], [-0.43, 11.72, 25.0], [-2.19, 12.58, 22.94], [-4.88, 2.87, 23.01], [-6.57, 3.72, 21.0], [-0.28, 11.62, 20.81], [-2.02, 12.54, 19.13], [-5.22, 3.27, 18.41], [-4.85, 7.3, 29.04], [-3.97, 4.64, 29.04], [-5.74, 5.53, 27.06], [-3.08, 6.41, 27.02], [-4.85, 7.3, 25.0], [-3.97, 4.65, 25.0], [-5.72, 5.55, 22.99], [-3.06, 6.52, 22.98], [-4.83, 7.35, 21.06], [-3.98, 4.7, 20.94], [-5.85, 5.78, 19.22], [-3.52, 5.6, 18.05], [0.45, 9.07, 29.04], [1.34, 6.41, 29.04], [-0.43, 7.3, 27.06], [2.22, 8.18, 27.02], [0.45, 9.07, 25.0], [1.33, 6.41, 25.0], [-0.44, 7.29, 22.98], [2.29, 8.21, 22.94], [0.34, 8.95, 20.93], [1.31, 6.36, 21.03], [2.05, 8.02, 19.21], [2.77, 9.93, 17.62], [-3.08, 1.99, 29.04], [3.11, 9.95, 29.04], [1.34, 10.84, 27.06], [-1.31, 1.11, 27.02], [-3.08, 1.99, 25.0], [3.1, 9.95, 25.0], [1.32, 10.79, 22.93], [-1.3, 1.1, 23.01], [-3.02, 2.06, 21.15], [2.99, 9.99, 20.78], [1.64, 11.88, 18.84], [-1.02, 1.46, 18.49], [-1.31, 5.53, 29.04], [-0.43, 2.88, 29.04], [-2.2, 3.76, 27.06], [0.45, 4.65, 27.02], [-1.32, 5.53, 25.0], [-0.43, 2.88, 25.0], [-2.2, 3.8, 23.02], [0.45, 4.58, 22.95], [-1.37, 5.59, 21.0], [-0.4, 3.01, 20.7], [-2.49, 3.52, 19.08], [-7.78, 10.79, 18.66]], "relaxed_positions_A": [[-5.3, 5.3, 6.8], [-2.65, 7.95, 9.45], [-5.3, 5.3, 12.1], [-2.79, 7.7, 15.41], [-6.39, 5.94, 16.18], [-5.3, 10.61, 6.8], [-2.65, 13.25, 9.45], [-5.3, 10.61, 12.1], [-1.97, 12.61, 15.89], [-5.72, 10.21, 16.27], [-5.3, 15.91, 6.8], [-7.96, 7.95, 9.45], [0.0, 0.0, 12.1], [1.11, 3.5, 16.7], [-4.94, 15.35, 16.09], [0.0, 5.3, 6.8], [2.65, 7.95, 9.45], [0.0, 5.3, 12.1], [2.2, 7.98, 15.04], [-0.47, 6.2, 18.17], [0.0, 10.61, 6.8], [-2.65, 2.65, 9.45], [0.0, 10.61, 12.1], [-2.97, 2.56, 15.9], [-0.38, 9.88, 17.88], [-6.61, 12.62, 28.99], [-5.73, 9.97, 28.99], [-7.5, 10.86, 27.01], [-4.84, 11.74, 26.97], [-6.61, 12.63, 24.95], [-5.73, 9.97, 24.95], [-7.49, 10.87, 22.88], [-4.89, 11.73, 22.91], [-6.61, 12.68, 20.81], [-5.69, 10.05, 20.77], [-6.75, 12.9, 17.78], [-4.31, 12.68, 18.07], [-10.14, 5.55, 28.99], [-3.96, 13.51, 28.99], [-5.73, 14.39, 27.01], [-8.38, 4.67, 26.97], [-10.15, 5.55, 24.95], [-3.96, 13.51, 24.95], [-5.75, 14.37, 22.9], [-8.4, 4.62, 22.96], [-10.19, 5.57, 21.0], [-3.97, 13.49, 20.9], [-5.61, 14.67, 19.09], [-8.14, 4.49, 18.67], [-8.38, 9.09, 28.99], [-7.49, 6.44, 28.99], [-9.26, 7.32, 27.01], [-6.61, 8.2, 26.97], [-8.38, 9.09, 24.95], [-7.5, 6.44, 24.95], [-9.27, 7.33, 22.93], [-6.62, 8.29, 22.94], [-8.38, 9.07, 20.83], [-7.48, 6.41, 21.07], [-9.04, 6.92, 19.08], [-6.73, 8.18, 18.7], [-3.07, 10.86, 28.99], [-2.19, 8.2, 28.99], [-3.96, 9.09, 27.01], [-1.31, 9.97, 26.97], [-3.08, 10.86, 24.95], [-2.19, 8.2, 24.95], [-3.96, 9.14, 22.92], [-1.29, 9.93, 22.92], [-3.0, 10.85, 21.0], [-2.25, 8.18, 20.42], [-4.15, 7.74, 18.53], [-3.37, 10.13, 18.37], [-6.61, 3.78, 28.99], [-0.42, 11.74, 28.99], [-2.19, 12.63, 27.01], [-4.84, 2.9, 26.97], [-6.61, 3.79, 24.95], [-0.43, 11.74, 24.95], [-2.19, 12.59, 22.93], [-4.89, 2.91, 22.97], [-6.59, 3.72, 20.97], [-0.24, 11.64, 20.81], [-2.04, 12.48, 19.17], [-5.21, 3.16, 18.49], [-4.84, 7.32, 28.99], [-3.96, 4.67, 28.99], [-5.73, 5.55, 27.01], [-3.07, 6.44, 26.97], [-4.84, 7.32, 24.95], [-3.96, 4.67, 24.95], [-5.71, 5.56, 22.97], [-3.09, 6.53, 22.93], [-4.85, 7.41, 20.98], [-3.99, 4.74, 20.88], [-5.82, 5.74, 19.16], [-3.63, 5.38, 17.8], [0.46, 9.09, 28.99], [1.35, 6.44, 28.99], [-0.42, 7.32, 27.01], [2.23, 8.2, 26.97], [0.46, 9.09, 24.95], [1.34, 6.44, 24.95], [-0.43, 7.29, 22.95], [2.26, 8.23, 22.91], [0.33, 8.95, 20.9], [1.27, 6.38, 20.97], [2.04, 8.05, 19.19], [2.83, 9.93, 17.64], [-3.07, 2.02, 28.99], [3.11, 9.97, 28.99], [1.34, 10.86, 27.01], [-1.31, 1.13, 26.97], [-3.08, 2.02, 24.95], [3.11, 9.97, 24.95], [1.35, 10.82, 22.93], [-1.27, 1.1, 22.97], [-2.99, 2.14, 21.18], [2.97, 10.05, 20.76], [1.72, 11.84, 18.91], [-0.95, 1.44, 18.49], [-1.3, 5.55, 28.99], [-0.42, 2.9, 28.99], [-2.19, 3.79, 27.01], [0.46, 4.67, 26.97], [-1.31, 5.55, 24.95], [-0.43, 2.9, 24.95], [-2.18, 3.84, 23.01], [0.48, 4.59, 22.92], [-1.38, 5.57, 21.01], [-0.37, 3.01, 20.69], [-2.43, 3.54, 19.08], [-7.76, 10.81, 18.71]], "largest_force_eV_per_A": 0.033}, "notes_on_the_results": {"warnings": ["The joined cell has rearranged, moving an atom of K in K by 2.6 Å and an atom of Cu in CuAu₃ by 2.6 Å, and another search could end elsewhere.", "In the joined cell, through much of the slab of K, some distances between neighbours have changed by about 0.5 Å beyond any strain, so it may no longer have the structure that is named.", "Alone, the slab of CuAu₃ has rearranged, moving an atom of Au by 3.0 Å, much as in the joined cell. Its bare levels are that slab's, and the work is measured against it."]}, "run_times": ["structure search with the learned potential PET-MAD and D3 (133 atoms): 425 s on 16 vCPUs (AMD EPYC).", "r²SCAN+rVV10 relaxation of a slab in our DFT code, 4 runs (108 to 133 atoms): 227 to 848 s each on 16 vCPUs (Intel Xeon).", "r²SCAN+rVV10 single point of a slab in our DFT code, 2 runs (133 atoms): 315 to 344 s each on 60 vCPUs (AMD EPYC, Intel Xeon).", "r²SCAN+rVV10 relaxation of a slab in our DFT code (25 atoms): 75 s on 16 vCPUs (Intel Xeon).", "r²SCAN+rVV10 single point of a slab in our DFT code (25 atoms): 99 s on 16 vCPUs (Intel Xeon).", "r²SCAN+rVV10 single point of a slab in our DFT code, 2 runs (108 atoms): 212 to 284 s each on 16 vCPUs (Intel Xeon)."]}